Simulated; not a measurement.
{"series": "Core levels after adsorption of ethyl compounds, EtX, on Si(100)-(2×1), with one OH and one H on each dimer, and every OH on the same side of the row", "what_changes": "the head group X", "about": "These values are gathered from the members' own records, and the series may have further members that aren't given here. A pair of members is compared in the methods that have both. The methods disagree on it if two put it in opposite orders, each by more than any stated margin, and it's otherwise too close to tell if one is within that margin. Signs are counted likewise. A percentage is null where the mean size is within the margin. Agreement between methods doesn't show that they're right.", "quantities": [{"quantity": "O 1s binding energy from the clean face's vacuum level, in eV", "methods_and_checks": ["Plane-wave PAW DFT in VASP 6.6.1, as the difference of total energies with and without a core hole, corrected on a surface for the hole's periodic images. Each functional takes the same structure, which r²SCAN+rVV10 in our DFT code relaxed, mostly from a learned potential's proposal. Each element's binding energies are tied to one measured line, so the functionals' agreement on their size shows little, and it's their changes between members that test them. The runs have a frozen core, and on our test molecules r²SCAN's 2p shifts of Al, Si, P and S were on average 6 to 7% larger than all-electron PySCF's, by up to 0.6 eV, and some metals' were off by as large a share or more. A small shift whose initial- and final-state parts nearly cancel can be off by a larger one. A member with unlike atoms of an element gives the sort that its note names. Unless the quantity names an element, that atom can be of another element from one member to the next, as the one that binds comes first. Outside metals each face has its own zero, its vacuum level, so a change of binding energy between faces includes that of their potentials, and spectra wouldn't show it as it stands. Members can differ in their site and coverage, and their own records have the known errors."], "members": [{"member": "EtOH", "note": "1s of O in EtOH (which has no bond to the surface), bonded to H and C", "r²SCAN": 537.14, "HSE06": 537.13, "PBEsol": 537.17}, {"member": "EtCOOH", "note": "1s of O in EtCOOH (which has no bond to the surface), bonded to C", "r²SCAN": 536.59, "HSE06": 536.57, "PBEsol": 536.61}], "agreement": {"margin": 0.1, "all methods": {"on_each_member's_sign": {"agree": 2, "disagree": 0}, "on_each_pair's_order": {"agree": 1, "disagree": 0}}, "HSE06 against r²SCAN": {"on_each_member's_sign": {"agree": 2, "disagree": 0}, "on_each_pair's_order": {"agree": 1, "disagree": 0}, "mean_difference": -0.015, "mean_absolute_difference_as_percent_of_the_mean_size": 0.0, "mean_absolute_difference_in_changes_between_members_as_percent_of_their_mean_size": 1.8}, "PBEsol against r²SCAN": {"on_each_member's_sign": {"agree": 2, "disagree": 0}, "on_each_pair's_order": {"agree": 1, "disagree": 0}, "mean_difference": 0.025, "mean_absolute_difference_as_percent_of_the_mean_size": 0.0, "mean_absolute_difference_in_changes_between_members_as_percent_of_their_mean_size": 1.8}}}, {"quantity": "shift of the named atom's line from the free molecule's, in eV", "methods_and_checks": ["Plane-wave PAW DFT in VASP 6.6.1, as the difference of total energies with and without a core hole, corrected on a surface for the hole's periodic images. Each functional takes the same structure, which r²SCAN+rVV10 in our DFT code relaxed, mostly from a learned potential's proposal. Each element's binding energies are tied to one measured line, so the functionals' agreement on their size shows little, and it's their changes between members that test them. The runs have a frozen core, and on our test molecules r²SCAN's 2p shifts of Al, Si, P and S were on average 6 to 7% larger than all-electron PySCF's, by up to 0.6 eV, and some metals' were off by as large a share or more. A small shift whose initial- and final-state parts nearly cancel can be off by a larger one. A member with unlike atoms of an element gives the sort that its note names. Unless the quantity names an element, that atom can be of another element from one member to the next, as the one that binds comes first. Outside metals each face has its own zero, its vacuum level, so a change of binding energy between faces includes that of their potentials, and spectra wouldn't show it as it stands. Members can differ in their site and coverage, and their own records have the known errors."], "members": [{"member": "EtOH", "note": "1s of O in EtOH (which has no bond to the surface), bonded to H and C; counted from free EtOH's O bonded to H and C", "r²SCAN": -1.63, "HSE06": -1.63, "PBEsol": -1.66}, {"member": "EtCOOH", "note": "1s of O in EtCOOH (which has no bond to the surface), bonded to C; counted from free EtCOOH's O bonded to C", "r²SCAN": -1.47, "HSE06": -1.49, "PBEsol": -1.52}], "agreement": {"margin": 0.1, "all methods": {"on_each_member's_sign": {"agree": 2, "disagree": 0}, "on_each_pair's_order": {"agree": 1, "disagree": 0}}, "HSE06 against r²SCAN": {"on_each_member's_sign": {"agree": 2, "disagree": 0}, "on_each_pair's_order": {"agree": 1, "disagree": 0}, "mean_difference": -0.01, "mean_absolute_difference_as_percent_of_the_mean_size": 0.6, "mean_absolute_difference_in_changes_between_members_as_percent_of_their_mean_size": 12.5}, "PBEsol against r²SCAN": {"on_each_member's_sign": {"agree": 2, "disagree": 0}, "on_each_pair's_order": {"agree": 1, "disagree": 0}, "mean_difference": -0.04, "mean_absolute_difference_as_percent_of_the_mean_size": 2.6, "mean_absolute_difference_in_changes_between_members_as_percent_of_their_mean_size": 12.5}}}, {"quantity": "C 1s binding energy from the clean face's vacuum level, in eV", "methods_and_checks": ["Plane-wave PAW DFT in VASP 6.6.1, as the difference of total energies with and without a core hole, corrected on a surface for the hole's periodic images. Each functional takes the same structure, which r²SCAN+rVV10 in our DFT code relaxed, mostly from a learned potential's proposal. Each element's binding energies are tied to one measured line, so the functionals' agreement on their size shows little, and it's their changes between members that test them. The runs have a frozen core, and on our test molecules r²SCAN's 2p shifts of Al, Si, P and S were on average 6 to 7% larger than all-electron PySCF's, by up to 0.6 eV, and some metals' were off by as large a share or more. A small shift whose initial- and final-state parts nearly cancel can be off by a larger one. A member with unlike atoms of an element gives the sort that its note names. Unless the quantity names an element, that atom can be of another element from one member to the next, as the one that binds comes first. Outside metals each face has its own zero, its vacuum level, so a change of binding energy between faces includes that of their potentials, and spectra wouldn't show it as it stands. Members can differ in their site and coverage, and their own records have the known errors."], "members": [{"member": "EtOH", "note": "1s of C in EtOH (which has no bond to the surface), bonded to 2 H, O and C", "r²SCAN": 290.87, "HSE06": 290.91, "PBEsol": 290.82}, {"member": "EtCOOH", "note": "1s of C in EtCOOH (which has no bond to the surface), bonded to 2 O and C; its own record has a doubt. Its energy was slow to settle, probably as electrons drifted into a level that the hole pulls down, so every functional's value may include some or all of that transfer. Its values, but for PBEsol's, are from a second start, which stops sooner, with less transfer of electrons, and where a transfer is real the first may be the better.", "HSE06": 293.71, "PBEsol": 293.34}]}]}